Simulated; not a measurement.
{"formula": "TiNiRhAu", "space_group": "Pmmm", "property": "Mössbauer parameters", "of": {"nucleus": "197Au"}, "method": {"name": "r²SCAN", "program": "dft", "known_error": "Those of linear gold(I) were 11 to 38% too small, and those of square-planar gold(III) up to 1.9 mm/s off, most of all where the measured one is near zero."}, "notes": ["Spin–orbit coupling is left out, which can move the gradients at and beside Au. In our tests it moved some heavy elements' by next to nothing, and Bi's in Bi₂Se₃ by over half.", "The line was fitted to shifts from −1.47 to +2.45 mm/s, so one outside that range may be further off."], "structure": {"cell": {"a": 3.672, "b": 3.75, "c": 4.062}, "sites": [["Ti", "1a", 0, 0, 0], ["Ni", "1d", 0.5, 0, 0.5], ["Rh", "1f", 0.5, 0.5, 0], ["Au", "1g", 0, 0.5, 0.5]], "relaxed_in": "r²SCAN", "starting_structure": "a calculated one from the Alexandria database"}, "values": {"sites": {"Au": {"isomer_shift_mm_per_s": null, "quadrupole_splitting_mm_per_s": 1.16, "Vzz_1e21_V_per_m2": 10.8, "asymmetry": 0.23, "Vzz_axis": "along b"}}}, "ground_state": {"method": "r²SCAN", "program": "dft", "energy_above_hull_meV_per_atom": 19, "magnetic_order": "none"}, "notes_on_the_results": {"notes": ["The parameters are for atoms at rest. Velocities are for the γ ray of 77.3 keV. The splitting has the sign of eQVzz, for the ground level's tabulated quadrupole moment Q of +547 mb (Stone, IAEA, INDC(NDS)-0833, 2021).", "At Au the isomer shift comes out as +3.87 mm/s.", "By Löwdin's projections in the DFT code, Au's d orbitals hold 9.55 electrons, and dxy + dx²−y² − (dxz + dyz)/2 − dz² is +0.01, with z along the axis of Vzz. These counts move charge from anions to cations, so they compare only between sites with like neighbours, and to about 0.03 electron. A positive imbalance makes Vzz more positive, but uneven p orbitals, which aren't counted, often outweigh it.", "The isomer shift is against a source in Pt, from the density at the nucleus by a straight line that is fitted to the measured shifts of 12 sites. It misses those by nearly a fifth of their range, so the shift isn't given as a value."]}, "run_times": {"this_property": ["r²SCAN single point with electric field gradients (4 atoms, 17,556 k-points): 4.7 min on 4 vCPUs (Intel Xeon).", "r²SCAN single point with electric field gradients on a coarser k-mesh as a check (4 atoms, 6,600 k-points): 1.7 min on 4 vCPUs (Intel Xeon).", "r²SCAN single point (4 atoms, 3,718 k-points): 44 s on 4 vCPUs (AMD EPYC).", "Together these used 28 vCPU-minutes."]}}